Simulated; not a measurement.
{"step": "Al(C2H5)3* → Al(C2H5)2* + C2H5*", "face": "Al₃Sc(111)", "about": "Part of a network of reactions for the thermal atomic layer deposition of Al3Sc on itself. The slab was cut from the crystal at rev-vdW-DF2's lattice (a = 4.094 Å), and is 7.3 Å thick, with its lowest 50% of atoms held and Al and Sc outermost. In rev-vdW-DF2 it had the lowest surface energy of 9 endings of 5 low-index faces that aren't polar, each in its smallest cell, at chemical potentials midway between those of the film's equilibria with its two neighbouring solids. In rev-vdW-DF2's tests of this slab with Cl, CO and an adatom, a finer k-mesh than the energies' moved an energy of adsorption by up to 0.03 eV (2.3%), a wider cell (where the site was the same) by 0.04 eV (2.8%), and more held layers by 0.11 eV (7.6%), where the percentages are of those energies' mean size.", "method": "Plane-wave PAW DFT in our DFT code. rev-vdW-DF2 made the structures and vibrations, from starts that learned potentials proposed, and r²SCAN+rVV10, optB88-vdW and RPBE are single points on those structures. optB88-vdW is close kin to rev-vdW-DF2, so their agreement shows little, and RPBE has no dispersion, so it binds large fragments too weakly. A star marks what is adsorbed. Each fragment is alone in its cell on a clean face, where a film that grows is crowded and rough. Energies are electronic, with no zero-point energy unless they say so. The slab is Al48Sc16, with its lowest 32 atoms held, in a cell of 1.16 nm² by 25 Å, with a dipole correction. Its k-mesh is 2×2 shifted for structures and 3×3 shifted for energies, which are extrapolated from a Gaussian smearing of 0.2 eV. Each energy had a search for lower electronic states. rev-vdW-DF2's also tested for a magnet, and the other methods have spin only where it found one. Wavenumbers are with the slab held still, so by the reduced mass the stretch of a bond to one of its atoms is too low, by up to about half where that atom is much the lighter. Reactants and products are each at their lowest found, and apart, from runs that aren't among those timed here. For a metal complex that any cycle doses, a whole silane, H2, O2, O3 and N2O, that is only among the forms in which it lands from the gas. Free molecules and solids were relaxed in rev-vdW-DF2 too, in cells and meshes of their own, and each method has one cutoff for them and the slab. Atoms count as bonded within 1.22 times the sum of their covalent radii plus 0.1 Å, and hollows of different stacking aren't told apart.", "search": "The learned potential PET-MAD began 18 scans and 40 guesses with the bonds half made, and refined the lowest, which it also tried at 24 other places. Another learned potential climbed from 32 copies of the lowest tops. DFT tried 4 of the lowest paths, and a lower one may exist. Moves between sites and conformers are taken to be faster than the step. One calculator jumped between all these structures, which is the likely cause of any warning on its trajectory's energy.", "known_errors": ["Against 15 barriers of small molecules on Ru, Rh, Ir and NiAl, derived from measurements (three are those of functionals that match molecular beams, one of them RPBE), the mean absolute error was 0.41 eV (46% of the mean size) in rev-vdW-DF2, 0.50 (55%) in r²SCAN+rVV10, 0.35 (39%) in optB88-vdW and 0.16 (18%) in RPBE. On average rev-vdW-DF2 put the 7 from the gas 0.56 eV (77%) too low, the 5 splittings on the surface 0.29 eV (31%) too low and the 3 recombinations 0.28 eV (22%) too high. In rev-vdW-DF2, 29 differences between them of over 0.2 eV (0.87 on average) were 58% off, and 86% had the right sign. So rev-vdW-DF2 missed our pass mark (0.2 eV and 25%, with differences under 50% off and 85% right in sign). RPBE met it. Trends between faces are barely tested. No measured case had a halogen, a precursor or a large ligand, or was on Mo or a silicide.", "In all 26 whole reactions that were checked against tabulated enthalpies (of metal halides, carbonyls and RuO₄), all four methods put the way from the gaseous precursor to the film too far uphill, by a mean 1.6 to 1.9 eV a molecule (47% to 57% of the mean size). Their spread doesn't show this error, and how it's shared among the steps is unknown.", "A random 162 steps were searched again on PET-MAD alone, about three times as hard and from another seed. In rev-vdW-DF2 its top was over 0.1 eV lower (about 14% of a typical barrier) in 24, and that much higher in 11. Only 10 of the lower ones were converged saddles that lead to the products, and those were at most 0.5 eV lower.", "As a test of the program alone, VASP made r²SCAN+rVV10 single points on the same structures for 1099 steps of smaller fragments without spin. Its barriers differed from our DFT code's by a mean 0.004 eV (0.6% of their mean size), and by at most 0.03."], "outcome": "The top is a saddle that was converged on DFT's forces, with a negative curvature along its mode. DFT relaxations from its two sides gave the structures before and after it. Those could stop at 0.05 eV/Å, so either may be a shelf and no true minimum.", "top_above_the_reactants_eV": {"rev-vdW-DF2": 0.18, "r²SCAN+rVV10": 0.13, "optB88-vdW": 0.21, "RPBE": 0.24, "range": "0.11 eV, 58% of their mean size (0.08 eV without RPBE)"}, "top_above_the_free_molecule_eV": {"rev-vdW-DF2": -1.25, "r²SCAN+rVV10": -1.34, "optB88-vdW": -1.27, "RPBE": 0.19, "range": "1.53 eV, 151% of their mean size (0.09 eV without RPBE)", "signs": "differ, but only by RPBE's"}, "reaction_energy_eV": {"rev-vdW-DF2": -0.34, "r²SCAN+rVV10": -0.45, "optB88-vdW": -0.25, "RPBE": -0.36, "range": "0.20 eV, 57% of their mean size (0.20 eV without RPBE)", "signs": "agree"}, "rates": {"about": "By transition-state theory, at kT/h over the highest in free energy of the top and the two sides, with no tunnelling, diffusion or count of equivalent paths. Where two fragments meet, a constant is per site, and is to be multiplied by both coverages. The adsorbate's atoms vibrate harmonically on a rigid slab, with imaginary modes and those under 50 cm⁻¹ raised to that, which understates the entropy of what is loosely bound.", "°C": [200, 300, 400], "forward": {"rev-vdW-DF2_zero_point_change_to_the_top_eV": 0.01, "rev-vdW-DF2_prefactor_over_the_top_at_300_°C_per_s": "1.2e+12", "log10_rate_constant_per_s": {"rev-vdW-DF2": [10.1, 10.4, 10.7], "r²SCAN+rVV10": [10.6, 10.9, 11.0], "optB88-vdW": [9.7, 10.1, 10.4], "RPBE": [9.4, 9.9, 10.2], "range": [1.2, 1.0, 0.8], "range_without_RPBE": [0.9, 0.8, 0.6]}}, "backward": {"rev-vdW-DF2_zero_point_change_to_the_top_eV": -0.01, "rev-vdW-DF2_prefactor_over_the_top_at_300_°C_per_s": "1.7e+12", "log10_rate_constant_per_s": {"rev-vdW-DF2": [6.9, 7.8, 8.5], "r²SCAN+rVV10": [6.2, 7.3, 8.0], "optB88-vdW": [7.4, 8.2, 8.8], "RPBE": [6.0, 7.1, 7.9], "range": [1.4, 1.1, 0.9], "range_without_RPBE": [1.2, 0.9, 0.8]}}, "from_the_gas": {"about": "Of an ideal gas that is trapped at every collision, and then either leaves or takes this step, on 15 sites a nm².", "collisions_per_site_and_s_at_10_Pa": [7600.0, 6900.0, 6300.0], "log10_chance_per_collision": {"rev-vdW-DF2": [0.0, 0.0, 0.0], "r²SCAN+rVV10": [0.0, 0.0, 0.0], "optB88-vdW": [0.0, 0.0, 0.0], "RPBE": [-8.7, -8.2, -7.9], "range": [8.7, 8.2, 7.9], "range_without_RPBE": [0.0, 0.0, 0.0]}}}, "in_rev-vdW-DF2": {"apart": {"Al(C2H5)3*": "Al to 2 Al and 1 Sc; C to 1 Sc; H to 1 Sc", "Al(C2H5)2*": "Al to 2 Al and 1 Sc; C to 1 Sc; H to 1 Sc", "C2H5*": "C to 1 Al and 1 Sc; C to 1 Sc"}, "along_the_path": {"before": {"eV_against_the_top_on_the_structures_mesh": -0.07, "parting_Al1–C2_Å": 2.15, "bonded": "Al to 2 Al and 1 Sc; C to 1 Al; C to 1 Sc; H to 1 Sc"}, "top": {"eV_against_the_top_on_the_structures_mesh": 0.0, "parting_Al1–C2_Å": 2.63, "bonded": "Al to 2 Al and 1 Sc; C to 1 Al; C to 1 Sc; H to 1 Sc"}, "after": {"eV_against_the_top_on_the_structures_mesh": -0.46, "parting_Al1–C2_Å": 4.36, "bonded": "Al to 2 Al and 1 Sc; C to 1 Al and 1 Sc; C to 1 Sc (×2); H to 1 Sc"}}, "at_the_top": {"bonds_to_the_slab_Å": {"Al1–Al(s)": [2.63, 2.83], "Al1–Sc(s)": [2.9], "C2–Al(s)": [2.14], "C16–Sc(s)": [2.8], "H18–Sc(s)": [2.26]}, "own_bonds_Å": {"C2–C5": 1.53, "Al1–C9": 1.99, "C9–C12": 1.53, "Al1–C16": 2.01, "C16–C19": 1.54}, "bader_charge_e": "not given, as its basins were doubtful", "work_function_eV": {"clean": 4.43, "with_it": 3.92}, "d_band_centre_of_the_bonded_atoms_when_clean_eV": 1.95, "largest_move_of_a_slab_atom_Å": 0.28, "wavenumbers_cm-1": "88i 57 63 67 87 98 103 108 126 156 167 171 210 235 238 257 276 299 355 499 519 549 580 615 881 893 901 931 940 960 969 977 997 1150 1162 1182 1212 1214 1236 1329 1340 1354 1358 1366 1388 1416 1421 1438 1439 1448 1470 2722 2780 2831 2855 2892 2912 2913 2917 2923 2928 2943 2954 2968 2977 2990", "structure_Å": "Al1 0.00 0.00 2.14; C2 -2.39 1.09 2.33; H3 -1.69 0.81 3.15; H4 -3.21 0.35 2.44; C5 -2.88 2.50 2.65; H6 -3.83 2.72 2.11; H7 -3.15 2.63 3.72; H8 -2.13 3.28 2.41; C9 0.96 1.01 3.56; H10 0.34 0.96 4.47; H11 1.85 0.39 3.79; C12 1.39 2.46 3.30; H13 2.10 2.50 2.45; H14 0.54 3.11 3.05; H15 1.91 2.90 4.17; C16 -0.57 -1.85 2.68; H17 -1.51 -1.70 3.26; H18 -0.90 -2.61 1.93; C19 0.50 -2.51 3.57; H20 1.45 -2.64 3.03; H21 0.18 -3.52 3.90; H22 0.70 -1.92 4.47; Sc(s) -0.48 -1.75 -0.12; Al(s) 0.96 0.79 -0.18; Al(s) -1.97 0.77 0.26"}}, "run_times": ["a search for a fragment's poses with the learned potential PET-MAD (86 atoms): 1,544 s on 16 vCPUs (AMD EPYC).", "a search for a step's saddles with the learned potential PET-MAD (86 atoms): 1,834 s on 16 vCPUs (AMD EPYC).", "rev-vdW-DF2 search for a saddle and its ends in our DFT code, with the learned potential PET-MAD choosing the steps, 2 runs (86 atoms): 392 to 961 s each on 16 vCPUs (AMD EPYC).", "rev-vdW-DF2 relaxation of a slab in our DFT code (64 atoms): 17 s on 16 vCPUs (AMD EPYC).", "rev-vdW-DF2 single point on a slab in our DFT code, with a search for lower electronic states, 3 runs (64 to 86 atoms): 14 to 188 s each on 16 vCPUs (AMD EPYC).", "r²SCAN+rVV10 single point on a slab in our DFT code, with a search for lower electronic states, 2 runs (64 to 86 atoms): 59 to 100 s each on 16 vCPUs (AMD EPYC).", "optB88-vdW single point on a slab in our DFT code, with a search for lower electronic states, 2 runs (64 to 86 atoms): 23 to 46 s each on 16 vCPUs (AMD EPYC).", "RPBE single point on a slab in our DFT code, with a search for lower electronic states, 2 runs (64 to 86 atoms): 12 to 31 s each on 16 vCPUs (AMD EPYC).", "searches for saddles and their ends with a learned potential, and not DFT (86 atoms): 12 s on one shared H100.", "rev-vdW-DF2 force constants of an adsorbate by finite differences in our DFT code, 4 runs (86 atoms): 215 to 567 s each on 16 vCPUs (AMD EPYC)."]}